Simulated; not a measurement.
{"formula": "RbH2PO2", "space_group": "Pnma", "property": "point defect", "of": {"defect": "O vacancy"}, "method": {"name": "r²SCAN supercell at one k-point, searched from several starting structures in PBEsol, corrected for its size, and set against HSE06's band edges", "program": "VASP 6.6.1, with our DFT code for the band edges and the permittivity, and pydefect 0.10.1 for the correction", "known_error": "Seven anion vacancies' levels were 0.6 eV from measured ones on average; formation energies were 0.5 eV off for Schottky and Frenkel pairs, nearly all in halides, and a like calculation of neutral oxygen vacancies was 0.8 eV off."}, "notes": ["Charges from +2 to −2 were calculated, in a supercell of 48 atoms whose images lie 9.9 Å apart. There, at one mean-value k-point, away from Γ, VASP relaxed seven defect structures with PBEsol, and then, with r²SCAN, the best at each charge that the defect held. A relaxation stops, often at its first step in the second functional, once it is predicted to gain under 4 meV more in the first or 8 meV in the second, and that gain is counted. One that runs out of steps may have up to 50 meV left. The size correction (after Kumagai and Oba) uses a static permittivity of 4.4 to 4.8 by axis.", "The remaining notes are on the crystal's structure and ground state.", "The gap in r²SCAN is typically 20 to 30% too narrow, by our tests."], "caution": "Some of these results are doubtful; see the notes after them.", "values": {"stable_charges": null, "transition_levels": null, "formation_energy_with_fermi_level_at_valence_band_top_eV": null, "formation_energy_with_fermi_level_in_mid_gap_eV": null}, "structure": {"cell": {"a": 7.887, "b": 6.444, "c": 7.528}, "sites": [["Rb", "4c", 0.1293, 0.25, 0.1394], ["H", "4c", -0.0177, 0.25, 0.5547], ["H", "4c", 0.2613, 0.25, 0.5509], ["P", "4c", 0.1232, 0.25, 0.6725], ["O", "8d", 0.1251, 0.0492, 0.7746]], "relaxed_in": "r²SCAN", "starting_structure": "a measured one from the Crystallography Open Database"}, "ground_state": {"method": "r²SCAN", "program": "our DFT code", "energy_above_hull_meV_per_atom": 37, "magnetic_order": "none"}, "notes_on_the_results": {"notes": ["The band edges are HSE06's, by our DFT code, 6.8 eV apart. Aligned by the mean electrostatic potential, HSE06's valence-band top lies 0.68 eV below r²SCAN's, and its conduction-band bottom 0.31 eV above r²SCAN's, whose gap is 5.79 eV with the supercell's settings. Unless it is said below, a deep level stays put while those edges move, so its depth changes by that edge's shift.", "The defect's levels aren't settled, since at a charge of +2 and −2 the whole cell rearranged. Started from the same rearrangement, the perfect supercell gains nothing that matters in PBEsol, so the rearrangement is the defect's own, and reaches too far for this cell.", "The study goes on without counting those runs of the defect, so none of the numbers below is settled. That leaves no calculated state at a charge of +2 and −2, though one there may be stable. It may lie far lower, so any formation energy below may be far too high, and any charge beyond those that were calculated is a guess. As the Fermi level rises through the gap, the defect's charge goes from +1 to 0, then −1. (+1/0) lies 1.79 eV above the valence-band top and 4.99 eV below the conduction-band bottom. (0/−1) lies 6.75 eV above the valence-band top and 0.04 eV below the conduction-band bottom.", "At a charge of +1, with one unpaired electron and 88% of the atoms' spin on one O and one P, its nearest P (at first 1.51 Å away) moves about 0.1 Å outwards. At a charge of 0, its nearest P (at first 1.51 Å away) moves about 0.2 Å inwards. At a charge of −1, with one unpaired electron and 61% of the atoms' spin on two Rb, two P and one O, its nearest P (at first 1.51 Å away) moves about 0.35 Å inwards.", "Formation energy, not settled: 0.84 eV with the Fermi level in mid-gap (−0.95 eV at the valence-band top and 0.80 eV at the conduction-band bottom), with a chemical potential, counted from the element at 0 K, of −3.41 eV for O, in equilibrium with solid PH₃ from our own calculations, solid Rb₂HPO₃ (structure by analogy), solid RbH₂PO₄ from the Materials Project and solid RbPO₃ from the Materials Project. By these energies the crystal can't form from H₂ and O₂ at 1000 K and 1 bar (−0.71 eV for H and −1.10 eV for O), so, of the growths that its competing phases allow, the one that needs the least of those gases is taken, whether or not it is the best. Where the energy is below zero, the defect would form until it had moved the Fermi level. These energies put the crystal 37 meV per atom above its competing phases of other formulas, so it is taken as level with them, which narrows the chemical potentials' range or fixes them.", "At a charge of +1 the defect can capture an electron from the conduction-band bottom, which frees 4.99 eV. Its luminescence isn't settled, since its levels aren't, so these numbers are only for information. The atoms then move, by 6.2 amu^½ Å in mass-weighted distance, and give 1.45 eV to phonons, so the emission peaks at 3.54 eV. Of that relaxation, 0.47 eV is the correction for the cell's size, mostly for the ions' polarisation beyond it. The motion and its forces are only those within the cell. By the forces that set off that motion, the phonons' mean energy is 83 meV, and so the Huang–Rhys factor is 17. That makes the band 0.82 eV wide at half its height in the cold, and 0.85 eV at 300 K. The two states' parabolas cross 2.2 eV up, which is the classical barrier to capture without light. Any error in HSE06's gap passes into these energies.", "At a charge of +2 and −2 at least one starting structure didn't settle, or rearranged the whole cell, and is left out. (0/−1) lies inside r²SCAN's own conduction band, and is in the gap only if it really stays put while that edge moves to HSE06's.", "These further numbers aren't settled. States at a charge of +2 and −2 aren't counted, since the whole cell rearranged. If they are counted, then by r²SCAN's own states, at +2, +1, 0, −1 and −2, (+2/0) lies 2.55 eV above the valence-band top, and (0/−2) lies 0.81 eV below the conduction-band bottom."]}, "run_times": {"this_property": ["Our DFT code, r²SCAN single point (24 atoms, 36 k-points): 13 s on 4 vCPUs (Intel Xeon).", "Our DFT code, HSE06 single point with band energies (24 atoms, 3×3×3 k-mesh, bands at 5 k-points): 2.6 min on 16 vCPUs (Intel Xeon).", "Our DFT code, r²SCAN single point with band energies (24 atoms, 54 k-points, bands at 4 k-points): 18 s on 4 vCPUs (Intel Xeon).", "Our DFT code, r²SCAN DFPT Γ-point phonons, permittivity and Born charges with their ground state (24 atoms, 36 k-points, further k-points of its own for the field's response): 31 s on 16 vCPUs (AMD EPYC).", "pydefect, finite-size charge corrections, 11 runs: 2 to 3 s each on 4 vCPUs, summing to 26 s.", "Its runs, timed or not, include those on the perfect crystal, and any on an element, but not those behind its hull of competing phases."]}}